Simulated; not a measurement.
{"formula": "Hf6NiAl2", "space_group": "P-62m", "property": "electric field gradients and quadrupole couplings", "method": {"name": "r²SCAN", "program": "our DFT code", "known_error": "In our tests on 74 crystals, 83 quadrupole couplings of various elements lay typically 10% from the measured ones, and within 25% four times in five, though small ones can be far off."}, "notes": ["The gradients are for atoms at rest. Vzz is the tensor's principal value of largest size. A coupling is the size of eQVzz/h, for the isotope's tabulated quadrupole moment Q (Stone, IAEA, INDC(NDS)-0833, 2021). A site's number counts its element's sites in the structure's order.", "Spin–orbit coupling is left out, which can move the gradients at and beside Hf. In our tests it moved some heavy elements' by next to nothing, and Bi's in Bi₂Se₃ by over half.", "The gradient at Ni is less sure than the known error says. In our repeats of gradients over 0.3 × 10²¹ V/m² that passed our other checks, our DFT code's and VASP's sizes differed by over a quarter at 17 of 48 sites of Ni and 12 of 44 of Ir, against 4% of all others."], "caution": "Some of these results are doubtful; see the notes after them.", "structure": {"cell": {"a": 7.816, "c": 3.312}, "sites": [["Hf", "3f", 0.3994, 0, 0], ["Hf", "3g", 0.7466, 0, 0.5], ["Ni", "1a", 0, 0, 0], ["Al", "2d", "1/3", "2/3", 0.5]], "relaxed_in": "r²SCAN", "starting_structure": "a calculated one from the Materials Project"}, "values": {"sites": {"Hf1": {"Vzz_1e21_V_per_m2": -21.7, "asymmetry": 0.61, "isotope": "177Hf", "quadrupole_coupling_size_MHz": 1765, "highest_NQR_line_MHz": 363}, "Hf2": {"Vzz_1e21_V_per_m2": -4.44, "asymmetry": 0.41, "isotope": "177Hf", "quadrupole_coupling_size_MHz": 362, "highest_NQR_line_MHz": 76.2}, "Ni": {"Vzz_1e21_V_per_m2": 8.95, "asymmetry": 0.0, "isotope": "61Ni", "quadrupole_coupling_size_MHz": 35.0, "highest_NQR_line_MHz": 17.5}, "Al": {"Vzz_1e21_V_per_m2": 3.11, "asymmetry": 0.0, "Vzz_axis": "along c", "isotope": "27Al", "quadrupole_coupling_size_MHz": 11.0, "highest_NQR_line_MHz": 3.31}}}, "ground_state": {"method": "r²SCAN", "program": "our DFT code", "energy_above_hull_meV_per_atom": 0, "magnetic_order": "none"}, "notes_on_the_results": {"notes": ["By Löwdin's projections, Al's p orbital along the axis of Vzz holds 0.72 electrons, and the two across it 0.92 each on average. These counts move charge from anions to cations, so they compare only between sites with like neighbours, and to about 0.03 electron. In our tests such counts followed large changes of a gradient, but not always those of about 10%.", "At Hf1, Hf2 and Ni, a coarser mesh of k-points may change the gradient by up to a quarter, or by 0.04 × 10²¹ V/m² where it is small."]}, "run_times": {"this_property": ["Our DFT code, r²SCAN single point with electric field gradients (9 atoms, 3,025 k-points): 35 s on 16 vCPUs (AMD EPYC).", "Our DFT code, r²SCAN single point with electric field gradients (9 atoms, 1,216 k-points): 55 s on 4 vCPUs (AMD EPYC).", "Our DFT code, r²SCAN single point (9 atoms, 735 k-points): 48 s on 4 vCPUs (AMD EPYC).", "Together these used 16 vCPU-minutes."]}}